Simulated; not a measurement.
{"formula": "CaNiCoF6", "space_group": "P4_2nm", "property": "electric field gradients and quadrupole couplings", "method": {"name": "r²SCAN+U (U = 2.4 eV on Ni and 2.3 eV on Co)", "program": "our DFT code", "known_error": "In our tests on 74 crystals, none a known magnet or with a U, 83 quadrupole couplings lay typically 10% from the measured ones, but small ones can be far off, and in four salts with nearly degenerate d orbitals Fe's Mössbauer splittings were mostly 1.6 to 3 times too large."}, "notes": ["The gradients are for atoms at rest. Vzz is the tensor's principal value of largest size. A coupling is the size of eQVzz/h, for the isotope's tabulated quadrupole moment Q (Stone, IAEA, INDC(NDS)-0833, 2021). A site's number counts its element's sites in the structure's order.", "The gradient at Ni is less sure than the known error says. In our repeats of gradients over 0.3 × 10²¹ V/m² that passed our other checks, our DFT code's and VASP's sizes differed by over a quarter at 17 of 48 sites of Ni and 12 of 44 of Ir, against 4% of all others.", "The gradients are those of the magnetic state, whose order, uneven filling of the orbitals or slight distortion can give a site a gradient or an asymmetry that the structure's symmetry forbids. Where it makes a site's atoms differ, the largest is given. An NQR line leaves out the hyperfine field of that order, which would split it.", "The remaining notes are on the crystal's structure and ground state.", "In our tests on five chlorides and bromides, the gap in r²SCAN with a U was up to 1.5 eV too narrow. We have tested no fluoride, whose gap may be several eV too narrow.", "r²SCAN+U can choose the wrong magnetic order, or give one to a crystal that really has none."], "caution": "Some of these results are doubtful; see the notes after them.", "values": {"sites": {"Ca": {"Vzz_1e21_V_per_m2": 2.36, "asymmetry": 0.03, "isotope": "43Ca", "quadrupole_coupling_size_MHz": 2.33, "highest_NQR_line_MHz": 0.499}, "Ni": {"Vzz_1e21_V_per_m2": -1.07, "asymmetry": 0.24, "isotope": "61Ni", "quadrupole_coupling_size_MHz": 4.2, "highest_NQR_line_MHz": 2.12}, "Co": {"Vzz_1e21_V_per_m2": -9.63, "asymmetry": 0.17, "Vzz_axis": "along c", "isotope": "59Co", "quadrupole_coupling_size_MHz": 97.8, "highest_NQR_line_MHz": 20.9}, "F1": {"Vzz_1e21_V_per_m2": 5.73, "asymmetry": 0.88}, "F2": {"Vzz_1e21_V_per_m2": 8.16, "asymmetry": 0.47}, "F3": {"Vzz_1e21_V_per_m2": 8.48, "asymmetry": 0.55}}}, "structure": {"cell": {"a": 4.86, "c": 9.736}, "sites": [["Ca", "2a", 0, 0, 0], ["Ni", "2a", 0, 0, 0.3329], ["Co", "2a", 0, 0, 0.6681], ["F", "4c", 0.1794, 0.1794, 0.4978], ["F", "4c", 0.2036, 0.2036, 0.1806], ["F", "4c", 0.2072, 0.2072, 0.8228]], "relaxed_in": "r²SCAN+U (U = 2.4 eV on Ni and 2.3 eV on Co)", "starting_structure": "a calculated one from the Alexandria database"}, "ground_state": {"method": "r²SCAN+U", "program": "our DFT code", "energy_above_hull_meV_per_atom": 45, "magnetic_order": "ferrimagnetic"}, "notes_on_the_results": {"notes": ["By Löwdin's projections, Co's d orbitals hold 7.17 electrons, and dxy + dx²−y² − (dxz + dyz)/2 − dz² is −0.33, with z along the axis of Vzz. These counts move charge from anions to cations, so they compare only between sites with like neighbours, and to about 0.03 electron. A positive imbalance makes Vzz more positive, but uneven p orbitals, which aren't counted, often outweigh it.", "Where the asymmetry is near 1, Vzz's sign and axis say little.", "The remaining notes are on the crystal's structure and ground state.", "The electrons with a U may settle in several states, and this is the lowest that a search found in this cell."]}, "run_times": {"this_property": ["Our DFT code, r²SCAN+U single point with electric field gradients (18 atoms, 192 k-points, spin-polarised): 25 s on 16 vCPUs (AMD EPYC).", "Our DFT code, r²SCAN+U single point (18 atoms, 192 k-points, spin-polarised): 32 s on 16 vCPUs (AMD EPYC).", "Together these used 15 vCPU-minutes."]}}